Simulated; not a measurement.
{"property": "adsorption energy", "adsorbate": "MoF6", "adsorbate_name": "molybdenum hexafluoride", "adsorbate_formula": "F6Mo", "surface": "bare β-Mo₂N(001)", "series": ["Adsorption of compounds of Mo on bare β-Mo₂N(001), changing the ligands", "Adsorption of MoF6 on the bare (100) faces of cubic nitrides and carbides, changing the compound"], "definition": "The energy of the slab with one adsorbate, less those of the relaxed clean slab and the free adsorbate, so that a negative one means binding. It has no zero-point, thermal or spin–orbit term.", "method": "Plane-wave PAW DFT, with a dipole correction and Gaussian smearing of 0.2 eV, extrapolated to none. r²SCAN+rVV10 relaxed the slabs at a cutoff of 570 eV with a shifted 2×2 mesh, and their energies are single points with a Γ-centred 3×3 mesh. rev-vdW-DF2 and vdW-DF2 each relaxed the lowest structure and its references again, with no search of its own (so a looser form may be lower in it) and with the slab scaled to its own lattice, at 510 eV (570 for vdW-DF2). The free adsorbate is in a box, at Γ with 0.01 eV of smearing. The DFT code's cutoffs are the middle of a smooth edge, and its single points have its search for lower electronic states. The slab's runs have no spin, though r²SCAN+rVV10 would lower the clean one's free energy at this smearing by 0.04 eV by making it magnetic, which is probably an artefact.", "slab": "The slab was cut from the bulk crystal, with 4 atomic layers. The lowest 2 are held at the bulk's places. The best arrangements from annealing with the learned potential PET-MAD-S were at most 0.01 eV lower in DFT. Its cell has 64 Mo and 32 N, and one adsorbate on one side, which is 0.69 per nm².", "search": "The learned potential PET-MAD with D3 and another learned potential proposed poses from 240 starts and 48 further moves. DFT took a few steps in 10 trials, and went on to relax 4. The search was for the whole molecule, and didn't look for its reactions, whose products may lie much lower. Starts were put in contact, so a barrier may lie between the gas and a structure here.", "known_errors": "Against 5 measured energies of small molecules on RuO₂, IrO₂ and TiN, r²SCAN+rVV10 failed our check. It missed them by 0.47 eV on average (41% of their mean), mostly binding too strongly. The other methods' errors in the energies were 31% in rev-vdW-DF2, 17% in vdW-DF2 and 36% in RPBE. None of those adsorbates had F or Mo. Against the RPA on its own structures, on Cu, Ru, Mo and TiN, r²SCAN+rVV10 bound molecules more strongly by 0.42 eV on average (44%, in 38 cases), and atoms and radicals by 0.45 eV (12%, in 17). rev-vdW-DF2 did so by 21% and 13%. In 70 random cases, two searches that were at least as thorough as this one differed by over 0.05 eV in five (by up to 1.2 eV, or about 50%), and in a sixth only one of them found a minimum with the molecule whole. So a lower structure is missed in a few per cent or more. In 25 cases, 1.3 to 2 times the area moved the energy by 0.02 eV on average (1%), and 0.19 at most. On ten metallic faces two more held layers moved CO's and O's energies by 0.06 eV on average (2%), and by 0.13 at most.", "notes": ["The energies here count from a higher, metastable form."], "doubts": ["Some of these results are doubtful; see the notes after them."], "adsorption_energy_eV": {"r²SCAN+rVV10": -4.58, "rev-vdW-DF2": -3.73, "vdW-DF2": -3.63}, "agreement": "The 3 functionals agree on the sign. They span 0.95 eV, or 21% of r²SCAN+rVV10's value.", "in_r²SCAN+rVV10": {"geometry": {"about": "A bond here is a distance within 0.4 Å of the sum of two covalent radii, or 0.3 Å with H.", "binding": "Its Mo is bonded to 1 Mo and 1 N of the surface; 4 of its F are each bonded to 1 Mo of the surface.", "bonds_to_the_surface": {"adsorbate Mo (which had bonds to 6 F) to surface Mo (which had 3 N among its neighbours)": {"ang": [2.6], "bond_index_ICOBI": [0.79]}, "adsorbate Mo (which had bonds to 6 F) to surface N (which had bonds to 5 Mo)": {"ang": [2.13], "bond_index_ICOBI": [0.45]}, "adsorbate F (which had bonds to 1 Mo) to surface Mo (which had 3 N among its neighbours)": {"ang": [2.08, 2.08], "bond_index_ICOBI": [0.36, 0.34]}, "adsorbate F (which had bonds to 1 Mo) to surface Mo (which had 2 N among its neighbours)": {"ang": [2.08, 2.08], "bond_index_ICOBI": [0.32, 0.32]}}, "height_of_its_lowest_F_over_the_outermost_Mo_and_N_ang": 1.77, "its_most_changed_bonds_free_and_adsorbed_ang": {"Mo–F": [[1.829, 2.181], [1.829, 2.077], [1.829, 2.055], [1.829, 2.049]]}, "largest_move_in_the_slab_but_for_H_ang": {"N": 0.27}, "shortest_distance_to_its_periodic_images_ang": 8.14}, "parts_of_the_energy_eV": {"straining_the_slab": 0.68, "straining_the_adsorbate": 5.25, "joining_the_two_in_those_shapes": -10.51}, "rVV10's_term_within_the_whole_eV": -0.57, "bader_charges_e": {"net_on_the_adsorbate's_atoms": -1.6, "at_its_closest_bonds_before_and_after": {"adsorbate Mo (which had bonds to 6 F)": [3.25, 2.36], "surface N (which had bonds to 5 Mo)": [-1.52, -1.54], "surface Mo (which had 3 N among its neighbours)": [0.94, 1.1], "adsorbate F (which had bonds to 1 Mo)": [-0.54, -0.7]}}, "dipole_of_the_free_adsorbate_debye": 0.0, "work_function_clean_and_covered_eV": [3.79, 5.04], "d_band_centre_of_the_clean_site_from_the_fermi_level_eV": {"Mo": -0.35}, "other_relaxed_structures": [{"binding": "Its Mo is bonded to 1 Mo and 1 N of the surface; 5 of its F are each bonded to 1 Mo of the surface.", "closest_bonds": ["adsorbate Mo (which had bonds to 6 F) to surface Mo (which had 3 N among its neighbours), 2.55 Å", "adsorbate Mo (which had bonds to 6 F) to surface N (which had bonds to 5 Mo), 2.14 Å"], "energy_from_the_same_zero_eV": -4.54}, {"binding": "Its Mo is bonded to 1 Mo of the surface; 4 of its F are each bonded to 1 Mo of the surface.", "closest_bonds": ["adsorbate Mo (which had bonds to 6 F) to surface Mo (which had 3 N among its neighbours), 2.69 Å", "adsorbate F (which had bonds to 1 Mo) to surface Mo (which had 2 N among its neighbours), 2.05 Å"], "energy_from_the_same_zero_eV": -4.43}], "structure": {"about": "In Å, from the slab's nearest atom, with z along the outward normal.", "cell_ang": [[12.014, 0.0, 0.0], [0.0, 12.014, 0.0], [0.0, 0.0, 27.0]], "adsorbate": ["Mo 2.11 1.78 2.04", "F 1.70 2.03 3.87", "F 2.84 3.70 2.05", "F 0.42 2.97 1.87", "F 0.37 0.46 1.99", "F 3.90 1.64 2.67", "F 2.68 -0.18 1.86"], "nearest_atoms_of_the_slab": ["Mo 0.00 0.00 0.00", "Mo 3.12 3.14 0.07", "Mo 3.14 0.02 -0.16", "Mo 0.11 3.11 -0.19", "N 1.55 1.50 0.00", "N 4.65 4.61 0.10", "N 4.66 -1.46 0.21", "N -1.41 4.60 0.22", "N -1.45 -1.49 0.29", "Mo 3.13 6.11 -0.18", "Mo 3.14 -2.94 -0.07", "Mo 0.11 6.09 -0.06", "Mo 6.11 0.09 -0.06", "Mo -2.91 3.09 -0.06", "Mo 6.13 3.10 -0.16"]}}, "as_the_other_functionals_relaxed_it": {"rev-vdW-DF2": {"lattice_longer_by_percent": 0.3, "bond_from_its_Mo_to_Mo_ang": 2.65}, "vdW-DF2": {"lattice_longer_by_percent": 2.9, "bond_from_its_Mo_to_Mo_ang": 2.7}}, "orbital_levels_from_the_vacuum_eV": {"about": "An empty level within 1.2 eV of the vacuum is left out.", "r²SCAN+rVV10": {"free_adsorbate": {"highest_filled": -11.13, "lowest_empty": -6.26}}}, "notes_on_the_results": {"doubts": ["It counts as whole, but has 1 Mo–F bond stretched by over 18%, and so has gone part of the way to a reaction."]}, "runs_below": "They are those on the slab with its adsorbate, and any that ran out of memory. The references' had like inputs, and are left out with their warnings. The first steps were stopped after six on purpose, which the DFT code can call a failure.", "run_times": ["relaxations with a learned potential, and not DFT (103 atoms): 38 s on one shared H100.", "search for poses with the learned potential PET-MAD-S 1.6.0 and D3 (103 atoms): 1,251 s on 16 vCPUs (AMD EPYC).", "r²SCAN+rVV10 first steps from several poses in the DFT code, 3 runs (103 atoms): 470 to 2,595 s each on 8 vCPUs (AMD EPYC, Intel Xeon).", "r²SCAN+rVV10 relaxation, 4 runs (103 atoms): 249 to 499 s each on 8 vCPUs (AMD EPYC, Intel Xeon).", "r²SCAN+rVV10 single point, 3 runs (103 atoms): 664 to 1,721 s each on 16 vCPUs (AMD EPYC, Intel Xeon).", "rev-vdW-DF2 relaxation (103 atoms): 412 s on 8 vCPUs (Intel Xeon).", "rev-vdW-DF2 single point (103 atoms): 67 s on 16 vCPUs (AMD EPYC).", "vdW-DF2 relaxation (103 atoms): 281 s on 8 vCPUs (AMD EPYC).", "vdW-DF2 single point (103 atoms): 197 s on 16 vCPUs (Intel Xeon)."]}